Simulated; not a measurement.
{"formula": "CeAuSn", "space_group": "P6_3/mmc", "property": "a calculation that gave no result", "of": {"calculation": "magnetocrystalline anisotropy", "settings": {"functional": "r2SCAN", "self-consistent": false}}, "method": {"name": "magnetocrystalline anisotropy, for the crystal as relaxed in r²SCAN", "program": "dft"}, "notes": ["The remaining notes are on the crystal's structure and ground state.", "A real form can lie above another if it is made at high pressure or temperature. DFT can also misrank two forms, as r²SCAN puts rutile above anatase, and hcp Co above bcc.", "r²SCAN leaves the 4f electron of trivalent Ce at the Fermi level, which can make an insulator a metal. A partly filled 4f shell has several states in r²SCAN, and a calculation can end in one that is up to 0.1 eV per atom above the lowest.", "r²SCAN can give a metal moments that are too large, or that the real one lacks, and can choose the wrong order."], "caution": "The crystal's structure or ground state is in some doubt; see the notes after the results.", "structure": {"cell": {"a": 4.71, "c": 8.118}, "sites": [["Ce", "2a", 0, 0, 0], ["Au", "2c", "1/3", "2/3", 0.25], ["Sn", "2d", "1/3", "2/3", 0.75]], "relaxed_in": "r²SCAN", "starting_structure": "a calculated one from the Materials Project"}, "ground_state": {"method": "r²SCAN", "program": "dft", "energy_above_hull_meV_per_atom": 35, "magnetic_order": "antiferromagnetic", "kind_of_order_is_decided_in_this_method": false}, "notes_on_the_results": {"notes": ["The anisotropy is not settled, since the spins' response to spin–orbit coupling could not be solved.", "The remaining notes are on the crystal's structure and ground state.", "The crystal lies 35 meV per atom above another structure of this formula, one built by analogy with a form of SmAuSn, in space group F-43m.", "The magnetic order is undecided, since the lowest states are too close to rank with confidence.", "Spin–orbit coupling takes the ground state's density of states at the Fermi level from 0.24 to 0.30 per eV per atom."]}, "run_times": {"this_calculation": ["r²SCAN single point with force-theorem magnetic anisotropy, stopped by an error (12 atoms, 128 k-points, spin-polarised): 6.1 min on 16 vCPUs (AMD EPYC)."]}}